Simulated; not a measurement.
{"formula": "IrNb3(PO4)6", "space_group": "R3", "property": "second-order optical susceptibility", "method": {"name": "r²SCAN perturbation theory to third order, for the electrons at low frequency with the ions held", "program": "The DFT code, with our own scripts for the figures over directions", "known_error": "In our tests on CdTe, ZnGeP₂, GaAs and ZnO, whose gaps in r²SCAN are under 1.5 eV, the largest entries were 1.2, 1.2, 1.35 and 3.2 times those measured with infrared light (ZnO's by Zu et al., arXiv:2304.14532), and a smaller entry was far rougher."}, "notes": ["The response has local fields but no excitons, and keeps r²SCAN's own gap, which is about 1.3 eV on its k-mesh, though a mesh can miss the band edges.", "d is half of χ⁽²⁾, in Voigt's notation with x along a and z along c. Symmetry, and Kleinman's at low frequency, gives the entries that aren't listed, and all change sign in the inverted crystal.", "A powder's d is Kurtz and Perry's root mean square over orientations, which ignores phase matching. The largest d is a size, without its sign.", "Miller's ratio is the powder's d over the cube of the mean linear susceptibility.", "The values leave out spin–orbit coupling.", "The remaining notes are on the crystal's structure and ground state.", "In our tests on compounds of Rh, Ir, Pd, Pt or Au with oxygen or a halogen, the gap in r²SCAN was typically 30 to 50% narrower than HSE06's, which may itself be too wide.", "With spin–orbit coupling a gap in r²SCAN is usually too narrow, so it needn't be nearer the real one than the gap without."], "structure": {"cell": {"a": 8.592, "c": 22.291}, "sites": [["Ir", "3a", 0, 0, 0.002], ["Nb", "3a", 0, 0, 0.2171], ["Nb", "3a", 0, 0, 0.4991], ["Nb", "3a", 0, 0, 0.7138], ["P", "9b", 0.0053, 0.2808, 0.105], ["P", "9b", 0.0067, 0.7179, 0.6079], ["O", "9b", 0.0067, 0.8188, 0.5508], ["O", "9b", 0.0041, 0.8153, 0.2664], ["O", "9b", 0.0565, 0.2152, 0.7605], ["O", "9b", 0.0719, 0.2209, 0.0525], ["O", "9b", 0.1471, 0.4786, 0.1167], ["O", "9b", 0.1587, 0.4743, 0.8297], ["O", "9b", 0.1764, 0.7146, 0.3278], ["O", "9b", 0.188, 0.7354, 0.614]], "relaxed_in": "r²SCAN", "starting_structure": "a guess, made by putting other elements into another crystal's structure, and relaxing or resizing it with learned potentials"}, "values": {"powder_d_pm_per_V": 19.5, "largest_d_with_pump_and_harmonic_polarised_alike_pm_per_V": 27.5, "light_polarised_for_that_d": "at θ = 69° from z and φ = −32° from x", "d_pm_per_V": {"d33": -23.7, "d22": 18.5, "d31": 14.4, "d11": -2.26}, "refractive_indices_for_light_polarised": {"across c": 1.976, "along c": 1.943}, "miller_ratio_pm_per_V": 0.832}, "ground_state": {"method": "r²SCAN", "program": "dft", "energy_above_hull_meV_per_atom": 0, "magnetic_order": "none"}, "run_times": {"this_property": ["r²SCAN DFPT Raman tensors and χ⁽²⁾ with their ground state (34 atoms, 3×3×3 k-mesh, further k-points of its own for the field's response): 4.7 min on 16 vCPUs (AMD EPYC)."]}}